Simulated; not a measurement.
{"formula": "Bi2O2Se", "space_group": "C2/c", "property": "point defect", "of": {"defect": "O on Se's site"}, "method": {"name": "HSE06 supercell at one k-point, with the atoms held where r²SCAN+rVV10 left them after a search in PBEsol, and corrected for its size", "program": "VASP 6.6.1, with our DFT code for the band gap and the permittivities, and pydefect 0.10.1 for the correction"}, "notes": ["Charges from +2 to −2 were calculated, in a supercell of 50 atoms whose images lie 9.7 Å apart. There, at one mean-value k-point, away from Γ, VASP relaxed 17 defect structures with PBEsol, and then, with r²SCAN+rVV10, the best at each charge that the defect held. A relaxation stops, often at its first step in the second functional, once it is predicted to gain under 4 meV more in the first or 8 meV in the second, and that gain is counted. One that runs out of steps may have up to 50 meV left. The size correction (after Kumagai and Oba) uses a static permittivity of 26 to 99 by axis.", "The remaining notes are on the crystal's structure and ground state.", "Without spin–orbit coupling, the gap in r²SCAN+rVV10 of a compound of Pb, Bi or Po can be far wider than the real one, as it is in PbTe and Bi₂Te₃.", "With spin–orbit coupling a gap in r²SCAN+rVV10 is usually too narrow, so it needn't be nearer the real one than the gap without."], "caution": "Some of these results are doubtful; see the notes after them.", "structure": {"cell": {"a": 9.985, "b": 6.789, "c": 6.963, "beta": 123.51}, "sites": [["Bi", "8f", 0.1355, 0.1845, 0.1679], ["O", "8f", 0.1146, 0.0965, 0.4808], ["Se", "4e", 0, 0.576, 0.25]], "relaxed_in": "r²SCAN+rVV10", "starting_structure": "a calculated one from the Alexandria database"}, "values": {"host_band_gap_eV": 1.61, "stable_charges": [2, 0], "transition_levels": [{"charges": "+2/0", "above_valence_band_eV": 0.8, "below_conduction_band_eV": 0.81}]}, "ground_state": {"method": "r²SCAN+rVV10", "program": "our DFT code", "energy_above_hull_meV_per_atom": 127, "magnetic_order": "none"}, "repeats": [{"of": "the study of a defect in HSE06", "report": ["Our DFT code repeated one HSE06 run for each charge that counts, on the structure that was picked from VASP's runs, with its own PAW files. Counting from the valence-band top, it has (+2/0) at 0.78 eV (0.80 eV). VASP's values are in brackets. The gap, the step from the supercell's k-point to the true valence-band top and the permittivity weren't repeated. Our DFT code's orbitals weren't examined, so VASP's runs decide which states count.", "VASP finds no acceptor level, and the states that our DFT code repeated give none."], "run_times": {"this_calculation": ["Our DFT code, HSE06 single point, 3 runs (50 atoms, 1 k-point): from 33 s (charged cell) to 2.2 min on 16 vCPUs, summing to 4.4 min.", "pydefect, finite-size charge corrections: 3 s on 4 vCPUs (AMD EPYC).", "Our DFT code, r²SCAN+rVV10 single point with band energies (10 atoms, 100 k-points, bands at 26 k-points): 17 s on 4 vCPUs (Intel Xeon).", "Together these used 72 vCPU-minutes."]}}], "notes_on_the_results": {"notes": ["VASP then ran HSE06 on two of the defect's structures and on the perfect cell, with the atoms held. Those are the states that were stable in r²SCAN or might become so, and the hybrid hasn't tested any other charge. The valence-band top is the perfect cell's highest level, moved by r²SCAN's step from its k-point to the true top, and the gap of 1.6 eV is HSE06's by our DFT code. These values leave out spin–orbit coupling, which narrows the ground state's gap by 0.18 eV.", "As the Fermi level rises through the gap, the defect's charge goes from +2 to 0. (+2/0) lies 0.80 eV above the valence-band top and 0.81 eV below the conduction-band bottom. It takes more than one electron at once (negative U), and there the charge +1 lies 0.80 eV higher by a hydrogen-like estimate. No negative state was found to be stable in the gap.", "Counting from the valence-band top, the study from r²SCAN+rVV10's energies, in the same gap, has (+2/0) at 0.67 eV.", "At a charge of 0, it has 3 Bi at 2.14 to 2.62 Å and 3 O at 2.80 to 3.24 Å, where Se had 6 Bi at 2.93 to 3.44 Å and 6 O at 3.43 to 3.53 Å (of which 3 Bi are now 3.89 to 4.44 Å away and 3 O are now 4.20 to 4.48 Å away), and lies 1.0 Å off the site. At a charge of +2, it has 1 Se at 1.86 Å, 2 Bi at 2.22 to 2.40 Å and 4 O at 2.70 to 3.68 Å, where Se had 6 Bi at 2.93 to 3.44 Å and 6 O at 3.43 to 3.53 Å (of which 4 Bi are now 3.37 to 5.02 Å away and 2 O are now 4.61 to 5.29 Å away), and lies 2.2 Å off the site.", "At a charge of +2 at least one starting structure didn't settle, or rearranged the whole cell, and is left out.", "At a charge of +2 it has moved so far that it is really an interstitial beside a vacancy. An electron that might trap itself beside it wasn't sought. Only the nearest neighbours are listed, so longer bonds may be left out.", "The remaining notes are on the crystal's structure and ground state.", "The crystal lies 127 meV per atom above another structure of this formula, one from the Materials Project in space group I4/mmm."], "on_the_method": {"known_error": "This sort of defect wasn't checked systematically, but donors' levels deeper than 0.1 eV were 0.3 eV from measured ones on average, and anion vacancies' 0.5 eV."}}, "run_times": {"this_property": ["Our DFT code, r²SCAN single point, 2 runs (10 atoms): 6 s (48 k-points) and 16 s (6×6×6 k-mesh) on 4 vCPUs (AMD EPYC).", "Our DFT code, r²SCAN single point with band energies, 3 runs (10 atoms, 48 k-points): from 7 s (bands at 48 k-points) to 12 s (bands at 98 k-points) on 4 vCPUs (AMD EPYC), summing to 26 s.", "Our DFT code, HSE06 single point with band energies (10 atoms, 80 k-points, bands at 8 k-points): 2.4 min on 16 vCPUs (AMD EPYC).", "Our DFT code, r²SCAN single point with band energies (10 atoms, 100 k-points, bands at 4 k-points): 19 s on 4 vCPUs (AMD EPYC).", "Our DFT code, r²SCAN DFPT Γ-point phonons, permittivity and Born charges with their ground state (10 atoms, 80 k-points, further k-points of its own for the field's response): 72 s on 16 vCPUs (AMD EPYC).", "pydefect, finite-size charge corrections, 15 runs: 2 to 3 s each on 4 vCPUs, summing to 31 s.", "Its runs, timed or not, include those on the perfect crystal, and the semilocal search for the defect's structures."]}}